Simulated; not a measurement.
{"formula": "CsAgCaCl4", "space_group": "P2_1/m", "property": "band gap", "method": {"name": "HSE06, without phonons or spin–orbit coupling, but for the values that name the coupling", "program": "dft"}, "notes": ["Coordinates of k are in the reciprocal axes of the conventional cell."], "structure": {"cell": {"a": 6.822, "b": 6.967, "c": 8.64, "beta": 96.64}, "sites": [["Cs", "2e", 0.2031, 0.25, 0.0513], ["Ag", "2e", 0.3612, 0.25, 0.6704], ["Ca", "2e", 0.8243, 0.25, 0.5474], ["Cl", "2e", 0.4571, 0.25, 0.3977], ["Cl", "2e", 0.6842, 0.25, 0.8441], ["Cl", "4f", 0.0881, 0.508, 0.6958]], "relaxed_in": "r²SCAN+rVV10", "starting_structure": "a calculated one from the Alexandria database"}, "values": {"band_gap_eV": 4.97, "gap_type": "indirect", "valence_top_at": "zone-boundary point k = (0.5, 0, −0.5)", "conduction_bottom_at": "Γ", "least_direct_gap_eV": 5.02, "least_direct_gap_at": "Γ", "band_gap_with_spin_orbit_eV": 4.94}, "ground_state": {"method": "r²SCAN+rVV10", "program": "dft", "energy_above_hull_meV_per_atom": 77, "band_gap_eV": 3.98, "magnetic_order": "none"}, "notes_on_the_results": {"notes": ["The gap with spin–orbit coupling is HSE06's, less the 0.03 eV that the coupling takes from the gap in r²SCAN on this structure."], "on_the_method": {"known_error": "In our tests on ten ionic halides to which it gave 4 to 6 eV, HSE06 was 1.1 to 2.6 eV narrower than the measured band gap."}}, "run_times": {"this_property": ["HSE06 single point with band energies (14 atoms, 18 k-points, bands at 6 k-points): 37 s on 16 vCPUs (Intel Xeon).", "r²SCAN single point (14 atoms, 24 k-points): 12 s on 4 vCPUs (Intel Xeon).", "r²SCAN single point (14 atoms, 112 k-points): 11 s on 16 vCPUs (Intel Xeon).", "r²SCAN single point with band energies (14 atoms, 24 k-points, bands at 76 k-points): 10 s on 16 vCPUs (Intel Xeon).", "r²SCAN single point with band energies (14 atoms, 24 k-points, bands at 21 k-points): 27 s on 4 vCPUs (Intel Xeon).", "r²SCAN+SOC single point with band energies (14 atoms, 24 k-points, with a search for the band edges over many further k-points): 30 s on 16 vCPUs (Intel Xeon).", "Together these used 26 vCPU-minutes.", "Of these, the runs added for a study of the band edges with spin–orbit coupling (methods run: r²SCAN, r²SCAN+SOC) used 16 vCPU-minutes.", "A calculation may also rest on runs that weren't added for it."]}}